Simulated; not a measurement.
{"formula": "Sc4CuC2Sb", "space_group": "P-6m2", "property": "electric field gradients and quadrupole couplings", "method": {"name": "r²SCAN", "program": "dft", "known_error": "In our tests on 74 crystals, none a known magnet or with a U, 83 quadrupole couplings lay typically 10% from the measured ones, but small ones can be far off, and in four salts with nearly degenerate d orbitals Fe's Mössbauer splittings were mostly 1.6 to 3 times too large."}, "notes": ["The gradients are for atoms at rest. Vzz is the tensor's principal value of largest size. A coupling is the size of eQVzz/h, for the isotope's tabulated quadrupole moment Q (Stone, IAEA, INDC(NDS)-0833, 2021). A site's number counts its element's sites in the structure's order.", "Spin–orbit coupling is left out, which can move the gradients at and beside Sb. In our tests it moved some heavy elements' by next to nothing, and Bi's in Bi₂Se₃ by over half.", "The gradients are those of the magnetic state, whose order, uneven filling of the orbitals or slight distortion can give a site a gradient or an asymmetry that the structure's symmetry forbids. Where it makes a site's atoms differ, the largest is given. An NQR line leaves out the hyperfine field of that order, which would split it."], "caution": "Some of these results are doubtful; see the notes after them.", "structure": {"cell": {"a": 3.389, "c": 13.632}, "sites": [["Sc", "2g", 0, 0, 0.3229], ["Sc", "2h", "1/3", "2/3", 0.1462], ["Cu", "1a", 0, 0, 0], ["C", "2i", "2/3", "1/3", 0.2382], ["Sb", "1d", "1/3", "2/3", 0.5]], "relaxed_in": "r²SCAN", "starting_structure": "a calculated one from the Open Quantum Materials Database"}, "values": {"sites": {"Sc1": {"Vzz_1e21_V_per_m2": 1.94, "asymmetry": 0.0, "isotope": "45Sc", "quadrupole_coupling_size_MHz": 10.3, "highest_NQR_line_MHz": 2.21}, "Sc2": {"Vzz_1e21_V_per_m2": 1.2, "asymmetry": 0.0, "isotope": "45Sc", "quadrupole_coupling_size_MHz": 6.36, "highest_NQR_line_MHz": 1.36}, "Cu": {"Vzz_1e21_V_per_m2": 1.79, "asymmetry": 0.0, "Vzz_axis": "along c", "isotope": "63Cu", "quadrupole_coupling_size_MHz": 9.54, "highest_NQR_line_MHz": 4.77}, "C": {"Vzz_1e21_V_per_m2": 0.61, "asymmetry": 0.0}, "Sb": {"Vzz_1e21_V_per_m2": -36.0, "asymmetry": 0.0, "isotope": "121Sb", "quadrupole_coupling_size_MHz": 473, "highest_NQR_line_MHz": 142}}}, "ground_state": {"method": "r²SCAN", "program": "dft", "energy_above_hull_meV_per_atom": 114, "magnetic_order": "ferromagnetic", "kind_of_order_is_decided_in_this_method": false}, "notes_on_the_results": {"notes": ["By Löwdin's projections, Cu's d orbitals hold 9.75 electrons, and dxy + dx²−y² − (dxz + dyz)/2 − dz² is +0.02, with z along the axis of Vzz. These counts move charge from anions to cations, so they compare only between sites with like neighbours, and to about 0.03 electron. A positive imbalance makes Vzz more positive, but uneven p orbitals, which aren't counted, often outweigh it.", "At Sc1, Sc2, C and Sb, a coarser mesh of k-points may change the gradient by up to a quarter, or by 0.04 × 10²¹ V/m² where it is small.", "The remaining notes are on the crystal's structure and ground state.", "The magnetic order is undecided, since a rougher run with opposed spins, which are slight within the atomic spheres, ended near or below parallel spins and wasn't followed up. DFT often gives a metal weak moments that the real one lacks, so this one's may not be real."]}, "run_times": {"this_property": ["r²SCAN single point with electric field gradients, 2 runs (8 atoms, spin-polarised): 36 s (1,805 k-points) and 2.3 min (3,456 k-points) on 16 vCPUs.", "r²SCAN single point (8 atoms, 900 k-points, spin-polarised): 2.8 min on 4 vCPUs (Intel Xeon).", "Together these used 58 vCPU-minutes."]}}